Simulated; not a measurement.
{"material": "amorphous Ta₀.₉Al₀.₁O₂.₄ on Si", "family": "amorphous insulators on silicon, germanium and other cubic channels", "design": {"channel": "Si", "host": "Ta", "guest": "Al", "share": 0.1, "nitrogen": 0}, "what": "one periodic stack of amorphous Ta₀.₉Al₀.₁O₂.₄ and Si(001), with two interfaces", "formula": "Al3Ta29O93Si88", "method": "A stack is periodic, with two abrupt interfaces on Si(001), and has no native oxide, interlayer, hydrogen or fixed charge. The insulator has just enough extra anions to take the electrons of the faces' cut bonds. The insulator was melted and quenched between the faces by the learned potential PET-MAD, with every mass set to 25 u, under restraints that keep the channel whole, its back bonds free of anions, the anions apart and the film unpolarised. Then r²SCAN relaxed it for up to about eight steps at one k-point, with the channel's inner planes held, and lined up the two sides by the potentials at their atoms. The insulator's edges are medians over 6 cells of the glass alone, which PET-MAD quenched and r²SCAN relaxed. They are from PBE0 with 1/ε∞ of exact exchange, in one snapshot of PET-MAD's zero-point and 300 K vibrations. The channel's edges are HSE06's at r²SCAN's lattice, with the valence edge raised as spin–orbit coupling raises r²SCAN's. The code is our DFT code, but for the channel's lattice and spin–orbit shift and the glass's ε∞, which are VASP's.", "check_against_measurements": {"summary": "This method failed its check, against internal photoemission from one group on 12 channels and photoemission from seven groups on silicon. Between channels, a change in the insulator's conduction edge over the channel's valence edge was 0.68 eV off (root mean square), where 0.5 was allowed and predicting no change gives 0.70. A change of insulator was 0.69 eV off for electrons, against 0.64, and 0.87 for holes, against 0.92. Without silica, both were about twice as far off as predicting no change. Against internal photoemission, the conduction edges of insulators other than silica lay 0.5 eV too low on silicon, on average, and 0.5 eV too high on germanium. Barriers for holes were 0.7 eV too high on average, and Al₂O₃'s and HfO₂'s on silicon 0.9 to 2.3 eV too high. Nine of the alloy channels weren't compared, SiGe among them. The channel's gap, which the barrier for electrons subtracts, is unchecked, as are the density, the permittivity and the bonds.", "properties": {}}, "caveats": ["The potential feels no long-range field, and it sets where the ions near the interface end up, and so the interface's dipole. Melting eight pairs again in r²SCAN moved their mean barriers by up to 0.7 eV, and the standard errors leave that out.", "A stack has a gap if r²SCAN gives it over 0.3 eV at its one k-point. The others are averaged in, and the mean is unsound if they are the majority.", "By our own rule, a cell is partly crystallised if its cations' strongest Bragg peak is over half a perfect crystal's. Glassy ones have 0.15 to 0.4 of it, and some lie between.", "The hybrid's gaps of these glasses can miss those of real films by about 2 eV either way. Silica's is 9.9 eV against a measured 8.9 (Afanas'ev and Stesmans, 2000)."], "against_photoemission": "This very pair wasn't compared. In the check's Ta₂O₅ on Si, the barrier for holes is 0.53 eV above one group's measured value. This design may miss by another amount.", "this_stack": {"electron_barrier_ev": 1.191, "hole_barrier_ev": 3.441, "r2scan_gap_at_one_k_point_ev": 1.151}, "mean_of_all_stacks": {"electron_barrier_ev": 0.734, "hole_barrier_ev": 3.897, "percent_with_a_gap": 90.0}, "partly_crystallised": false, "strongest_bragg_peak_of_the_cations": 0.403, "mean_atom_of_the_channel_faces": {"bonds_to_insulator_anions": 2.0, "bonds_to_insulator_cations": 0.0, "bonds_along_the_face": 0.0, "share_with_under_four_bonds": 0.0}, "largest_force_left_ev_angstrom": 0.106, "quench_ps": 13.8, "structure_from_learned_potential": {"lattice_angstrom": [[10.88, 0.0, 0.0], [0.0, 10.88, 0.0], [0.0, 0.0, 31.759]], "sites_fractional": [["Si", 0.0099, 0.0354, 0.4294], ["Si", 0.216, 0.2366, 0.4298], ["Si", 0.9782, 0.4848, 0.4272], ["Si", 0.2851, 0.778, 0.4283], ["Si", 0.4781, 0.9944, 0.4315], ["Si", 0.7731, 0.282, 0.4303], ["Si", 0.5133, 0.5312, 0.43], ["Si", 0.7163, 0.7378, 0.4307], ["Si", 0.1187, 0.3777, 0.3846], ["Si", 0.3687, 0.1327, 0.3885], ["Si", 0.1232, 0.8809, 0.3906], ["Si", 0.3781, 0.6329, 0.384], ["Si", 0.623, 0.3828, 0.3888], ["Si", 0.8736, 0.138, 0.3848], ["Si", 0.6201, 0.8847, 0.3873], ["Si", 0.8674, 0.6319, 0.3883], ["Si", 0.0006, 0.2524, 0.3408], ["Si", 0.2485, 0.0014, 0.3444], ["Si", 0.0005, 0.753, 0.3456], ["Si", 0.2507, 0.502, 0.3435], ["Si", 0.5, 0.253, 0.3452], ["Si", 0.751, 0.0033, 0.3441], ["Si", 0.5042, 0.7556, 0.3419], ["Si", 0.7489, 0.5031, 0.3436], ["Si", 0.125, 0.125, 0.2997], ["Si", 0.375, 0.375, 0.2997], ["Si", 0.125, 0.625, 0.2997], ["Si", 0.375, 0.875, 0.2997], ["Si", 0.625, 0.125, 0.2997], ["Si", 0.875, 0.375, 0.2997], ["Si", 0.625, 0.625, 0.2997], ["Si", 0.875, 0.875, 0.2997], ["Si", 0.0, 0.0, 0.2569], ["Si", 0.25, 0.25, 0.2569], ["Si", 0.0, 0.5, 0.2569], ["Si", 0.25, 0.75, 0.2569], ["Si", 0.5, 0.0, 0.2569], ["Si", 0.75, 0.25, 0.2569], ["Si", 0.5, 0.5, 0.2569], ["Si", 0.75, 0.75, 0.2569], ["Si", 0.125, 0.375, 0.2141], ["Si", 0.375, 0.125, 0.2141], ["Si", 0.125, 0.875, 0.2141], ["Si", 0.375, 0.625, 0.2141], ["Si", 0.625, 0.375, 0.2141], ["Si", 0.875, 0.125, 0.2141], ["Si", 0.625, 0.875, 0.2141], ["Si", 0.875, 0.625, 0.2141], ["Si", 0.0, 0.25, 0.1713], ["Si", 0.25, 0.0, 0.1713], ["Si", 0.0, 0.75, 0.1713], ["Si", 0.25, 0.5, 0.1713], ["Si", 0.5, 0.25, 0.1713], ["Si", 0.75, 0.0, 0.1713], ["Si", 0.5, 0.75, 0.1713], ["Si", 0.75, 0.5, 0.1713], ["Si", 0.125, 0.125, 0.1285], ["Si", 0.375, 0.375, 0.1285], ["Si", 0.125, 0.625, 0.1285], ["Si", 0.375, 0.875, 0.1285], ["Si", 0.625, 0.125, 0.1285], ["Si", 0.875, 0.375, 0.1285], ["Si", 0.625, 0.625, 0.1285], ["Si", 0.875, 0.875, 0.1285], ["Si", 0.0012, 0.9971, 0.0851], ["Si", 0.2496, 0.2454, 0.0889], ["Si", 0.0014, 0.497, 0.0854], ["Si", 0.2523, 0.747, 0.0845], ["Si", 0.5022, 0.9951, 0.0843], ["Si", 0.753, 0.2465, 0.0845], ["Si", 0.5036, 0.4993, 0.087], ["Si", 0.7476, 0.7509, 0.0856], ["Si", 0.1239, 0.3606, 0.0457], ["Si", 0.3669, 0.1197, 0.0462], ["Si", 0.1226, 0.8665, 0.0419], ["Si", 0.3784, 0.6175, 0.0429], ["Si", 0.6271, 0.3753, 0.0441], ["Si", 0.8738, 0.1173, 0.0407], ["Si", 0.6214, 0.8668, 0.039], ["Si", 0.8764, 0.6259, 0.0449], ["Si", 0.0262, 0.217, 0.0005], ["Si", 0.231, 0.0094, 0.0014], ["Si", 0.9785, 0.7601, 0.9984], ["Si", 0.269, 0.4651, 0.0067], ["Si", 0.4731, 0.2674, 0.0084], ["Si", 0.7711, 0.9693, 0.9982], ["Si", 0.5213, 0.7109, 0.9965], ["Si", 0.7399, 0.5175, 0.003], ["O", 0.9812, 0.3112, 0.8778], ["O", 0.0288, 0.5943, 0.5437], ["O", 0.4767, 0.7436, 0.7803], ["O", 0.2361, 0.251, 0.9074], ["O", 0.4592, 0.7616, 0.8688], ["Ta", 0.3605, 0.3863, 0.5123], ["O", 0.4365, 0.3575, 0.8306], ["Ta", 0.5988, 0.1191, 0.9228], ["O", 0.6961, 0.2763, 0.553], ["O", 0.149, 0.1685, 0.694], ["Ta", 0.5085, 0.6136, 0.6324], ["O", 0.5184, 0.4931, 0.8912], ["O", 0.0565, 0.0694, 0.8804], ["O", 0.5653, 0.2822, 0.6234], ["Ta", 0.0692, 0.1989, 0.7495], ["Ta", 0.9688, 0.8409, 0.6748], ["Ta", 0.1674, 0.8576, 0.7611], ["O", 0.075, 0.8693, 0.6271], ["O", 0.9204, 0.1645, 0.7247], ["Ta", 0.994, 0.9871, 0.834], ["O", 0.4902, 0.2499, 0.9012], ["O", 0.1057, 0.9096, 0.7089], ["O", 0.5253, 0.0565, 0.4752], ["O", 0.1891, 0.513, 0.6846], ["O", 0.718, 0.0183, 0.9546], ["O", 0.2571, 0.3061, 0.4742], ["Al", 0.5349, 0.6517, 0.9016], ["O", 0.8133, 0.4988, 0.586], ["Ta", 0.8557, 0.6218, 0.7531], ["O", 0.1992, 0.6965, 0.7501], ["Ta", 0.9198, 0.6325, 0.5896], ["O", 0.4685, 0.7304, 0.9476], ["O", 0.5396, 0.5051, 0.5759], ["O", 0.1924, 0.0889, 0.5935], ["Ta", 0.209, 0.4768, 0.6204], ["O", 0.1063, 0.3224, 0.6187], ["O", 0.5969, 0.4441, 0.7328], ["O", 0.7089, 0.2232, 0.4716], ["O", 0.9492, 0.7415, 0.7261], ["O", 0.6171, 0.6311, 0.4444], ["O", 0.2683, 0.4416, 0.5586], ["O", 0.4688, 0.2669, 0.5248], ["O", 0.652, 0.8601, 0.8242], ["O", 0.8785, 0.3828, 0.4454], ["O", 0.1742, 0.812, 0.5436], ["O", 0.9935, 0.2644, 0.9521], ["O", 0.744, 0.2728, 0.6814], ["Ta", 0.4541, 0.8751, 0.8163], ["Ta", 0.7681, 0.7629, 0.8497], ["O", 0.6037, 0.5512, 0.808], ["O", 0.0685, 0.842, 0.8105], ["O", 0.8625, 0.7707, 0.5571], ["O", 0.3722, 0.1034, 0.6473], ["O", 0.8771, 0.8666, 0.988], ["Al", 0.0832, 0.209, 0.9066], ["O", 0.6693, 0.2713, 0.8131], ["O", 0.9916, 0.7929, 0.4833], ["O", 0.2561, 0.7018, 0.4714], ["O", 0.6803, 0.0848, 0.8701], ["O", 0.3653, 0.5187, 0.7583], ["O", 0.8461, 0.48, 0.7214], ["O", 0.3742, 0.3685, 0.9879], ["Ta", 0.6624, 0.4027, 0.5916], ["Ta", 0.2165, 0.2054, 0.6414], ["O", 0.2834, 0.9454, 0.9591], ["O", 0.9217, 0.0045, 0.4688], ["Ta", 0.8545, 0.8962, 0.5117], ["O", 0.7002, 0.6746, 0.743], ["O", 0.0664, 0.577, 0.6188], ["O", 0.5439, 0.1765, 0.9775], ["O", 0.8527, 0.0509, 0.8104], ["Ta", 0.2017, 0.5135, 0.7413], ["O", 0.5594, 0.7556, 0.6155], ["O", 0.1288, 0.1127, 0.9866], ["O", 0.3191, 0.9158, 0.7771], ["O", 0.1776, 0.5274, 0.9728], ["O", 0.0358, 0.5413, 0.8787], ["O", 0.2844, 0.5095, 0.9032], ["O", 0.8627, 0.9689, 0.6784], ["O", 0.6916, 0.6906, 0.8951], ["O", 0.8444, 0.6474, 0.814], ["O", 0.4878, 0.6445, 0.6923], ["Ta", 0.5244, 0.5944, 0.7471], ["O", 0.734, 0.0151, 0.5266], ["O", 0.8222, 0.4709, 0.9627], ["O", 0.326, 0.9413, 0.8585], ["O", 0.6866, 0.0845, 0.7481], ["O", 0.4456, 0.4902, 0.4747], ["Ta", 0.6772, 0.1013, 0.8112], ["O", 0.8855, 0.7203, 0.6424], ["Ta", 0.7662, 0.1128, 0.6987], ["Ta", 0.8458, 0.3641, 0.9158], ["O", 0.7507, 0.804, 0.475], ["O", 0.0221, 0.6974, 0.9546], ["O", 0.3373, 0.5979, 0.6207], ["O", 0.1182, 0.1316, 0.4455], ["O", 0.2075, 0.3806, 0.8387], ["O", 0.1761, 0.3417, 0.7499], ["O", 0.8931, 0.8698, 0.8663], ["O", 0.2245, 0.7519, 0.9073], ["Ta", 0.6209, 0.1443, 0.517], ["O", 0.9899, 0.2883, 0.7959], ["O", 0.5343, 0.0723, 0.568], ["O", 0.381, 0.8848, 0.4437], ["O", 0.7419, 0.2454, 0.9291], ["O", 0.6552, 0.4955, 0.6485], ["O", 0.3188, 0.3441, 0.6443], ["Ta", 0.3603, 0.8721, 0.9099], ["O", 0.7582, 0.4345, 0.8723], ["O", 0.0587, 0.5494, 0.4638], ["O", 0.4968, 0.9785, 0.9198], ["O", 0.6442, 0.0495, 0.6589], ["O", 0.6316, 0.6113, 0.9862], ["O", 0.0464, 0.5323, 0.7812], ["Al", 0.7113, 0.4238, 0.6956], ["Ta", 0.5257, 0.118, 0.6235], ["Ta", 0.0516, 0.4204, 0.8293], ["O", 0.976, 0.9874, 0.5506], ["Ta", 0.1164, 0.9417, 0.5763], ["O", 0.0992, 0.0592, 0.7846], ["Ta", 0.1033, 0.6847, 0.5009], ["Ta", 0.3539, 0.3589, 0.8838], ["O", 0.5152, 0.0374, 0.8073], ["Ta", 0.5989, 0.4173, 0.8406], ["Ta", 0.1431, 0.608, 0.9201]]}, "structure_after_r2scan": {"lattice_angstrom": [[10.88, 0.0, 0.0], [0.0, 10.88, 0.0], [0.0, 0.0, 31.759]], "sites_fractional": [["Si", 0.0134, 0.0319, 0.4273], ["Si", 0.2193, 0.2331, 0.4279], ["Si", 0.9792, 0.4833, 0.4263], ["Si", 0.2883, 0.7744, 0.4248], ["Si", 0.4813, 0.9891, 0.4293], ["Si", 0.7764, 0.2783, 0.428], ["Si", 0.5169, 0.5288, 0.4285], ["Si", 0.7207, 0.7341, 0.4292], ["Si", 0.1216, 0.3777, 0.3846], ["Si", 0.3724, 0.1307, 0.3877], ["Si", 0.1244, 0.8777, 0.3895], ["Si", 0.3817, 0.6293, 0.3823], ["Si", 0.6246, 0.3798, 0.3882], ["Si", 0.8763, 0.1351, 0.3837], ["Si", 0.6242, 0.8818, 0.3866], ["Si", 0.8699, 0.63, 0.3874], ["Si", 0.0021, 0.253, 0.3405], ["Si", 0.2493, 0.0007, 0.3439], ["Si", 0.0009, 0.7519, 0.3446], ["Si", 0.2512, 0.5011, 0.3427], ["Si", 0.5008, 0.2524, 0.3443], ["Si", 0.7518, 0.0028, 0.3431], ["Si", 0.506, 0.7554, 0.3411], ["Si", 0.7493, 0.5022, 0.3432], ["Si", 0.125, 0.125, 0.2997], ["Si", 0.375, 0.375, 0.2997], ["Si", 0.125, 0.625, 0.2997], ["Si", 0.375, 0.875, 0.2997], ["Si", 0.625, 0.125, 0.2997], ["Si", 0.875, 0.375, 0.2997], ["Si", 0.625, 0.625, 0.2997], ["Si", 0.875, 0.875, 0.2997], ["Si", 0.0, 0.0, 0.2569], ["Si", 0.25, 0.25, 0.2569], ["Si", 0.0, 0.5, 0.2569], ["Si", 0.25, 0.75, 0.2569], ["Si", 0.5, 0.0, 0.2569], ["Si", 0.75, 0.25, 0.2569], ["Si", 0.5, 0.5, 0.2569], ["Si", 0.75, 0.75, 0.2569], ["Si", 0.125, 0.375, 0.2141], ["Si", 0.375, 0.125, 0.2141], ["Si", 0.125, 0.875, 0.2141], ["Si", 0.375, 0.625, 0.2141], ["Si", 0.625, 0.375, 0.2141], ["Si", 0.875, 0.125, 0.2141], ["Si", 0.625, 0.875, 0.2141], ["Si", 0.875, 0.625, 0.2141], ["Si", 0.0, 0.25, 0.1713], ["Si", 0.25, 0.0, 0.1713], ["Si", 0.0, 0.75, 0.1713], ["Si", 0.25, 0.5, 0.1713], ["Si", 0.5, 0.25, 0.1713], ["Si", 0.75, 0.0, 0.1713], ["Si", 0.5, 0.75, 0.1713], ["Si", 0.75, 0.5, 0.1713], ["Si", 0.125, 0.125, 0.1285], ["Si", 0.375, 0.375, 0.1285], ["Si", 0.125, 0.625, 0.1285], ["Si", 0.375, 0.875, 0.1285], ["Si", 0.625, 0.125, 0.1285], ["Si", 0.875, 0.375, 0.1285], ["Si", 0.625, 0.625, 0.1285], ["Si", 0.875, 0.875, 0.1285], ["Si", 0.0018, 0.9977, 0.0845], ["Si", 0.2506, 0.2448, 0.0883], ["Si", 0.001, 0.4975, 0.0851], ["Si", 0.2517, 0.7483, 0.0841], ["Si", 0.5023, 0.996, 0.0842], ["Si", 0.7533, 0.2469, 0.0839], ["Si", 0.5031, 0.4997, 0.086], ["Si", 0.7486, 0.7501, 0.0857], ["Si", 0.1253, 0.3623, 0.045], ["Si", 0.3703, 0.1214, 0.0447], ["Si", 0.1246, 0.8695, 0.0403], ["Si", 0.3774, 0.6202, 0.0415], ["Si", 0.6269, 0.3749, 0.0425], ["Si", 0.876, 0.1187, 0.0391], ["Si", 0.6234, 0.8678, 0.0391], ["Si", 0.8774, 0.6277, 0.0436], ["Si", 0.0337, 0.2159, 0.9996], ["Si", 0.237, 0.0107, 0.9996], ["Si", 0.9779, 0.765, 0.9975], ["Si", 0.2681, 0.4679, 0.0053], ["Si", 0.4711, 0.2716, 0.0057], ["Si", 0.7715, 0.9695, 0.9978], ["Si", 0.5241, 0.7137, 0.9962], ["Si", 0.7385, 0.5199, 0.0023], ["O", 0.995, 0.3175, 0.8778], ["O", 0.0612, 0.5986, 0.546], ["O", 0.4955, 0.7312, 0.7806], ["O", 0.252, 0.2595, 0.9038], ["O", 0.4761, 0.7613, 0.8685], ["Ta", 0.3696, 0.3759, 0.5105], ["O", 0.4359, 0.3707, 0.8273], ["Ta", 0.6079, 0.1249, 0.9198], ["O", 0.7073, 0.267, 0.5504], ["O", 0.1723, 0.1564, 0.696], ["Ta", 0.5259, 0.6017, 0.6313], ["O", 0.5246, 0.4969, 0.8903], ["O", 0.0724, 0.0759, 0.8787], ["O", 0.5831, 0.2713, 0.6216], ["Ta", 0.0867, 0.1945, 0.7507], ["Ta", 0.9893, 0.8319, 0.6725], ["Ta", 0.1836, 0.8531, 0.7605], ["O", 0.0914, 0.8477, 0.623], ["O", 0.9414, 0.163, 0.7232], ["Ta", 0.0111, 0.9833, 0.8343], ["O", 0.5218, 0.265, 0.8904], ["O", 0.1285, 0.8943, 0.7059], ["O", 0.5343, 0.0446, 0.4733], ["O", 0.2081, 0.5072, 0.6843], ["O", 0.7085, 0.018, 0.9551], ["O", 0.2627, 0.2999, 0.4726], ["Al", 0.5494, 0.6526, 0.9023], ["O", 0.8316, 0.4919, 0.5815], ["Ta", 0.8773, 0.612, 0.7521], ["O", 0.2112, 0.6888, 0.7522], ["Ta", 0.9384, 0.6239, 0.5892], ["O", 0.4761, 0.7394, 0.9462], ["O", 0.5577, 0.4923, 0.5741], ["O", 0.2102, 0.0768, 0.5945], ["Ta", 0.2255, 0.4605, 0.6199], ["O", 0.1267, 0.3053, 0.6191], ["O", 0.6151, 0.4329, 0.7293], ["O", 0.7149, 0.2144, 0.4691], ["O", 0.9615, 0.7366, 0.7243], ["O", 0.6201, 0.6291, 0.4429], ["O", 0.2822, 0.4259, 0.5589], ["O", 0.4797, 0.2561, 0.52], ["O", 0.6725, 0.8554, 0.823], ["O", 0.8795, 0.3803, 0.4435], ["O", 0.1948, 0.8175, 0.5379], ["O", 0.0046, 0.2692, 0.9512], ["O", 0.7673, 0.2647, 0.6774], ["Ta", 0.4694, 0.8657, 0.815], ["Ta", 0.7865, 0.759, 0.85], ["O", 0.6197, 0.5287, 0.8061], ["O", 0.0828, 0.8376, 0.8096], ["O", 0.8793, 0.7588, 0.5548], ["O", 0.3939, 0.0916, 0.6472], ["O", 0.8767, 0.8693, 0.984], ["Al", 0.0986, 0.2145, 0.906], ["O", 0.673, 0.2608, 0.8095], ["O", 0.0056, 0.7927, 0.4806], ["O", 0.2641, 0.691, 0.4669], ["O", 0.6989, 0.0838, 0.8683], ["O", 0.3841, 0.5119, 0.7548], ["O", 0.8647, 0.4741, 0.7182], ["O", 0.3734, 0.3738, 0.9852], ["Ta", 0.6823, 0.393, 0.5896], ["Ta", 0.2382, 0.1905, 0.6431], ["O", 0.2969, 0.9498, 0.9575], ["O", 0.9262, 0.0007, 0.467], ["Ta", 0.8671, 0.8886, 0.5102], ["O", 0.7187, 0.6619, 0.7426], ["O", 0.077, 0.5524, 0.6198], ["O", 0.5305, 0.1915, 0.9687], ["O", 0.871, 0.0431, 0.8087], ["Ta", 0.2196, 0.5083, 0.7408], ["O", 0.5735, 0.7414, 0.6116], ["O", 0.1359, 0.1139, 0.9826], ["O", 0.3393, 0.9054, 0.7732], ["O", 0.1794, 0.5251, 0.9692], ["O", 0.0416, 0.5526, 0.8761], ["O", 0.2901, 0.5229, 0.8993], ["O", 0.8917, 0.9672, 0.6747], ["O", 0.706, 0.6871, 0.8945], ["O", 0.8573, 0.6442, 0.8132], ["O", 0.5126, 0.6365, 0.691], ["Ta", 0.5478, 0.5832, 0.7464], ["O", 0.7451, 0.0065, 0.5247], ["O", 0.8209, 0.4724, 0.9617], ["O", 0.3337, 0.9269, 0.8541], ["O", 0.7097, 0.0765, 0.7457], ["O", 0.4507, 0.4836, 0.4731], ["Ta", 0.693, 0.0909, 0.8095], ["O", 0.9006, 0.7101, 0.6414], ["Ta", 0.7898, 0.1059, 0.6965], ["Ta", 0.8564, 0.3616, 0.9175], ["O", 0.7627, 0.7967, 0.4734], ["O", 0.0256, 0.7028, 0.9537], ["O", 0.3552, 0.5821, 0.6195], ["O", 0.1214, 0.1281, 0.443], ["O", 0.2127, 0.3979, 0.8364], ["O", 0.1914, 0.3375, 0.7492], ["O", 0.9114, 0.8672, 0.8666], ["O", 0.229, 0.7602, 0.9067], ["Ta", 0.6299, 0.1341, 0.5146], ["O", 0.0071, 0.2826, 0.7965], ["O", 0.5479, 0.0649, 0.5667], ["O", 0.3812, 0.8822, 0.4411], ["O", 0.7571, 0.2393, 0.9309], ["O", 0.6747, 0.4856, 0.6462], ["O", 0.338, 0.3322, 0.645], ["Ta", 0.3707, 0.8723, 0.9083], ["O", 0.7678, 0.422, 0.8718], ["O", 0.0549, 0.5476, 0.4643], ["O", 0.4984, 0.9928, 0.9112], ["O", 0.6695, 0.0405, 0.6565], ["O", 0.6312, 0.6122, 0.9828], ["O", 0.049, 0.5266, 0.778], ["Al", 0.7319, 0.4144, 0.6932], ["Ta", 0.5464, 0.1072, 0.6227], ["Ta", 0.0544, 0.4257, 0.8292], ["O", 0.9904, 0.9784, 0.549], ["Ta", 0.1326, 0.9341, 0.5742], ["O", 0.118, 0.0502, 0.7832], ["Ta", 0.116, 0.6827, 0.4986], ["Ta", 0.3637, 0.375, 0.8811], ["O", 0.5322, 0.0273, 0.8042], ["Ta", 0.607, 0.3997, 0.8416], ["Ta", 0.1461, 0.6165, 0.919]]}, "definitions": "The barrier for holes is the channel's valence edge less the insulator's, and that for electrons is the insulator's conduction edge less the channel's. By our own rule, the glass's valence edge passes over one filled level for every 20 anions, which in oxides usually puts it 0.2 to 0.7 eV under the highest, and with nitrogen can put it further. Its conduction edge passes over up to as many empty levels that are spread over fewer than ten atoms.", "run_times": ["r²SCAN and HSE06 on the channel's crystal in our DFT code (8 atoms): 26 s on 16 vCPUs (Intel Xeon).", "melt, quench and vibrations of the glass with PET-MAD, 6 runs (102 atoms): 797 to 1,451 s each on 4 vCPUs (AMD EPYC, Intel Xeon).", "r²SCAN relaxation of the glass in our DFT code, 6 runs (102 atoms): 92 to 294 s each on 16 vCPUs (AMD EPYC).", "levels of the glass in our DFT code, once with HSE06 and twice with dielectric-dependent PBE0, 6 runs (102 atoms): 207 to 438 s each on 16 vCPUs (AMD EPYC, Intel Xeon).", "melt and quench of the insulator on the channel with PET-MAD, 10 runs (213 atoms): 457 to 1,401 s each on 16 vCPUs (AMD EPYC, Intel Xeon).", "r²SCAN relaxation of the stack in our DFT code, 10 runs (213 atoms): 95 to 152 s each on 16 vCPUs (AMD EPYC, Intel Xeon)."]}